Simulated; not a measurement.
{"formula": "CaPd2In2", "space_group": "P4/nmm", "property": "orbital make-up of the electronic states", "method": {"name": "r²SCAN, with Löwdin's projections of the states", "program": "our DFT code", "known_error": "In our tests on 61 crystals, our DFT code and VASP agreed within 0.05 eV on a centre and 1 point on a share nine times in ten, but another choice of orbitals often changes a share by 10 to 60% of itself, and typically moves a centre by 0.1 eV, or by 0.3 for an early metal's d and 0.7 for a metal's p."}, "notes": ["Our DFT code projects the states on free atoms' orbitals, made orthogonal by Löwdin's method, and our own script averages over energy, so counts and shares are approximate.", "A shell's centre is the mean energy of the middle 80% of its filled states, over all its element's atoms, and its marks are the means around their 10% and 90% points. Its count includes its share of the bonds, so a formally empty shell has one too.", "Energies are from the Fermi level, and states are counted down to −12 eV, or −17 for In 5s and In 5p. A shell may have gaps between its marks, so its centre is a mean and needn't be a level. Weight in a distant band can pull a mark far out, and the centre too.", "Densities of states are of both spins, and are converged to about 5%, except beside narrow peaks and in dips. Those at the Fermi level are averaged over about 0.1 eV, so beside a steep edge they take in its tail.", "The rest of the states lies in shells that aren't named, such as most elements' outer s, or in no orbital, as between the atoms. Most metals' empty p shells aren't projected on, so their neighbours' counts and shares take in part of that weight.", "The empty d shell of Ca is projected on for the shares, and not for the counts.", "The d shell of Ca is wide enough to take in part of the neighbours' states, so its weight at the Fermi level can be too high.", "These states are calculated without spin–orbit coupling, which would split In 5p."], "values": {"filled_shells": {"Pd 4d": {"electrons_per_atom": 9.4, "centre_eV": -3.13, "lower_mark_eV": -4.2, "upper_mark_eV": -2.2}, "In 5s": {"electrons_per_atom": 1.3, "centre_eV": -5.76, "lower_mark_eV": -7.6, "upper_mark_eV": -1.5}, "In 5p": {"electrons_per_atom": 2.2, "centre_eV": -2.57, "lower_mark_eV": -5.4, "upper_mark_eV": -0.4}}, "states_at_the_fermi_level_per_eV_per_atom": 0.45, "mean_states_per_eV_per_atom_in_ranges_from_the_fermi_level": {"−1.5 to 0 eV": 0.4, "−0.3 to 0 eV": 0.46, "0 to 0.3 eV": 0.44, "0 to 1.5 eV": 0.44}, "shares_at_the_fermi_level_percent": {"In 5p": 48, "Pd 4d": 18, "Ca 3d": 16, "In 5s": 7, "the rest": 10}, "states_at_the_fermi_level_per_eV_per_atom_of_its_element": {"Ca 3d": 0.37, "Pd 4d": 0.21, "In 5s": 0.083, "In 5p": 0.55}}, "structure": {"origin_choice": 2, "cell": {"a": 4.69, "c": 10.254}, "sites": [["Ca", "2c", 0.25, 0.25, 0.2341], ["Pd", "2a", 0.75, 0.25, 0], ["Pd", "2c", 0.25, 0.25, 0.6267], ["In", "2b", 0.75, 0.25, 0.5], ["In", "2c", 0.25, 0.25, 0.8789]], "relaxed_in": "r²SCAN", "starting_structure": "a calculated one from the Alexandria database"}, "ground_state": {"method": "r²SCAN", "program": "our DFT code", "energy_above_hull_meV_per_atom": 71, "magnetic_order": "none"}, "notes_on_the_results": {"notes": ["Within 1.5 eV of the Fermi level the density of states, per eV and atom and averaged over about 0.1 eV, is highest (0.49) at +0.55 eV. Within 1.5 eV of the Fermi level it is lowest (0.30) at −1.10 eV.", "The remaining notes are on the crystal's structure and ground state.", "Another structure of this formula, one from Alexandria in space group P2_1/m, lies 25 meV per atom below the crystal."]}, "run_times": {"this_property": ["Our DFT code, r²SCAN single point with density of states, 2 runs (10 atoms, 256 k-points, 1,372-point k-mesh for the density of states): 31 to 36 s each on 16 vCPUs (Intel Xeon).", "Of these, the runs added for the analysis of the shells (methods run: r²SCAN) used 9.6 vCPU-minutes.", "Of these, the runs added for the analysis of the Fermi level (methods run: r²SCAN) used 8.3 vCPU-minutes.", "A calculation may also rest on runs that weren't added for it."]}}